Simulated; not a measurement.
{"formula": "Yb2MgOsO6", "space_group": "R-3", "property": "relaxed structure and formation energy", "method": {"name": "r²SCAN", "program": "our DFT code", "known_error": "On oxides and halides in our tests, it missed measured formation enthalpies by 0.07 eV per atom and volumes by 1% on average. Its competing phases and elements may have used any of our builds. Put on one zero, their energies agreed within 0.13 meV per atom in nine of ten, but about one magnetic run in fifty ended in another state."}, "notes": ["A learned potential took the relaxation's first steps, and DFT finished it. No distortion of lower symmetry was looked for, except any that an order of spins or orbitals brings, so the crystal may be unstable against one.", "The values with spin–orbit coupling rest on a further run, with no atom moved and the spins started along c. All the others leave it out. In our tests on six compounds, our DFT code and VASP differed by 0.01 eV per atom on average in the coupling's effect on the formation energy.", "The hull is built from a list of measured and predicted phases of these elements, in the same method. Most of those were relaxed by a learned potential and then loosely by DFT, which in a few left the potential's cell as it was.", "In our tests the cohesive energies of 22 transition metals missed by 0.4 eV per atom on average, and a compound carries its elements' errors in proportion.", "Through its 9 O, Yb shares faces with 1 Mg and 1 Os, edges with 6 Yb, 3 Mg and 3 Os, and corners with 6 Yb. Through its 6 O, Mg shares faces with 2 Yb, edges with 6 Yb, and corners with 6 Os. Through its 6 O, Os shares faces with 2 Yb, edges with 6 Yb, and corners with 6 Mg.", "The formation energy is relative to fcc Yb, hcp Mg, hcp Os and O₂ molecules.", "r²SCAN binds trivalent Yb too weakly, by about 0.6 eV for each Yb atom beyond its usual error, and divalent YbCl₂ by 0.4, in our tests against measurement. It also puts Yb's filled 4f levels too high, which narrows the gap of a compound of divalent Yb or closes it.", "Its gap is called direct or indirect in the zone of the magnetic cell, which is twice as large as the crystal's primitive cell and folds its bands.", "Beside the open 4f shell of trivalent Ce, Eu or Yb, the gap in r²SCAN usually opens at the 4f levels, and was 4 to 8 times too narrow in our tests on five oxides.", "The magnetic orders were compared without spin–orbit coupling, which is strong on Os, and can change which is lowest.", "r²SCAN can choose the wrong magnetic order, or give one to a crystal that really has none."], "values": {"formation_energy_eV_per_atom": -2.622, "energy_above_hull_meV_per_atom": 50, "cohesive_energy_eV_per_atom": 5.71, "band_gap_eV": 0.09, "gap_is_direct": false, "least_direct_gap_eV": 0.1, "density_g_per_cm3": 9.39, "volume_Å3_per_atom": 11.62, "magnetic_order": "antiferromagnetic", "kind_of_order_is_decided_in_this_method": true, "net_moment_μB_per_formula_unit": 0.0, "formation_energy_with_spin_orbit_eV_per_atom": -2.636, "band_gap_with_spin_orbit_eV": 0.08, "dimensions_of_bonding": 3, "is_polar": false, "nearest_neighbours_Å": {"Os–O": 1.97, "Mg–O": 2.06, "Yb–O": 2.24}, "neighbours": {"Yb": "9 O (3 at 2.24, 3 at 2.51 and 3 at 3.02 Å) [3 more O at 3.31 Å]", "Mg": "6 O at 2.06 Å [MgO₆ octahedron, angles 84 to 96°]", "Os": "6 O at 1.97 Å [OsO₆ octahedron]", "O": "1 Os at 1.97 Å, 1 Mg at 2.06 Å and 3 Yb (1 at 2.24, 1 at 2.51 and 1 at 3.02 Å)"}, "shortest_distances_of_other_pairs_Å": {"Yb–Os": 3.05, "Yb–Mg": 3.31, "Yb–Yb": 3.63, "Mg–Os": 3.87}, "lowest_mixture_of_other_formulas": [{"formula": "Yb3OsO7", "space_group": "Cmcm", "share_of_atoms": 0.629, "formation_energy_eV_per_atom": -2.756, "structure_is_by_analogy": true}, {"formula": "MgO", "space_group": "Fm-3m", "share_of_atoms": 0.2, "formation_energy_eV_per_atom": -2.973, "structure_is_from": "the Materials Project"}, {"formula": "Yb2Os2O7", "space_group": "Fd-3m", "share_of_atoms": 0.157, "formation_energy_eV_per_atom": -2.193, "structure_is_by_analogy": true}, {"formula": "Os", "share_of_atoms": 0.014}], "energy_above_that_mixture_meV_per_atom": 50}, "structure": {"cell": {"a": 5.533, "c": 13.143}, "sites": [["Yb", "6c", 0, 0, 0.2676], ["Mg", "3a", 0, 0, 0], ["Os", "3b", 0, 0, 0.5], ["O", "18f", 0.0166, 0.4111, 0.2526]], "relaxed_in": "r²SCAN", "before_relaxation": {"source": "a calculated one from the Alexandria database", "space_group": "R-3", "cell": {"a": 5.515, "c": 13.111}, "sites": [["Yb", "6c", 0, 0, 0.2576], ["Mg", "3a", 0, 0, 0], ["Os", "3b", 0, 0, 0.5], ["O", "18f", 0.0159, 0.4236, 0.2507]]}}, "notes_on_the_results": {"notes": ["Another structure of this formula, one built by analogy with a form of Sr₂MgOsO₆, in space group I4/m, lies 45 meV per atom above the crystal.", "Spin–orbit coupling changes the gap by at most a third, and on average narrows the direct gaps by under a third of the least one, so the bands are taken not to be inverted by it."]}, "run_times": {"relaxation_and_ground_state": ["The learned potential PET-MAD, first guess at the structure, which DFT may not use (10 atoms): 8 s on 4 vCPUs (AMD EPYC).", "Our DFT code, r²SCAN single point, 10 runs (10 atoms): from 8 s (162 k-points, light settings) to 21 s (162 k-points, spin-polarised, light settings) on 4 vCPUs (Intel Xeon), summing to 2.4 min.", "Our DFT code, r²SCAN single point, 12 runs (spin-polarised): from 5 s (20 atoms, 81 k-points, light settings) to 36 s (20 atoms, 392 k-points) on 16 vCPUs, summing to 3.6 min.", "Our DFT code, r²SCAN relaxation, 2 runs (spin-polarised): 19 s (10 atoms, 7×7×7 k-mesh, 7 steps) and 1.9 min (20 atoms, 392 k-points, 4 steps) on 16 vCPUs (Intel Xeon).", "Our DFT code, r²SCAN single point with band energies, 3 runs (20 atoms, spin-polarised): from 19 s (108 k-points, bands at 15 k-points) to 2.0 min (392 k-points, bands at 455 k-points) on 16 vCPUs (Intel Xeon), summing to 4.1 min.", "Our DFT code, r²SCAN+SOC single point with band energies, 2 runs (20 atoms, 108 k-points): 2.2 min (bands at 15 k-points) and 2.6 min (with a search for the band edges over many further k-points) on 16 vCPUs.", "Together these used 4.1 vCPU-hours."]}}